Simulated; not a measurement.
{"material": "ScAs on Si(110)", "family": "metallic compounds on silicon and germanium", "design": {"semiconductor": "Si", "face": "(110)", "contact": "ScAs"}, "name": "ScAs on Si(110)", "semiconductor": "Si", "semiconductor_face": "(110)", "contact": "ScAs", "contact_structure": "rock salt", "contact_space_group": "Fm-3m", "spin": "none, so any magnetic order is left out", "terminating_element": null, "segregated_element": null, "method": "Periodic cells of alternating semiconductor and contact, each with two interfaces and its own orientation of the contact, which takes the strain. The learned potential PET-MAD chose each cell's endings and arrangement. Our DFT code then relaxed all but the semiconductor's middle in r²SCAN (PAW, 480 eV). A barrier joins r²SCAN's Fermi level to the bulk's HSE06 band edges through the electrostatic potential in that middle, with spin–orbit coupling in the valence edge. It and the interface energy are means of the cell's two interfaces. The interface energy is against the bulk semiconductor and the strained contact, whose strain energy is the learned potential's, at the chemical potentials given, which are in the middle of any range that is left free, and against the pure element for any added atoms. That with no reservoir has each cell at the potentials that favour it least, of those that the two crystals allow. A relaxation has settled once its forces are under 0.12 eV/Å and the next step promises under 0.03 eV, or once they are under 0.35 eV/Å and two steps have gained under 0.03 eV.", "check_against_measurements": {"summary": "This method failed its comparison with measurements on such contacts. Against published barriers of 12 compound contacts on Si and Ge, half of them sputtered nitrides and most with one reading, it was 0.30 eV off (root mean square). The difference between two contacts was 0.36 eV off, which is worse than the 0.26 eV of predicting none, and had the right sign in only 7 of 18 pairs that differ by 0.2 eV or more. Three of the nitrides, including the worst miss, had an amorphous layer at the interface, which the calculation lacks, but it fails without them too. SiGe and interface energies are unchecked. So these values are this method's, and aren't known to be a real contact's.", "properties": {}}, "notes": ["arsenic's chemical potential is against its layers as r²SCAN relaxed them, which lie much further apart than in grey arsenic", "every interface is clean and at 0 K; the search lets the outer 3 to 4 Å of each crystal mix, which for a reactive metal can take up most or all of the contact, as that may be only 11 Å thick", "the search is short and can miss the lowest arrangement, and the barriers have no image lowering or band bending", "the k-mesh is shifted to leave out the zone's centre, so states at a band's very edge aren't sampled; a negative barrier means that the Fermi level lies in the band, and its size is rough", "VASP supplied the band edges' small steps from the k-mesh to the true extrema, and the spin–orbit shift"], "electron_barrier_eV": 0.48, "hole_barrier_eV": 0.64, "hse06_band_gap_eV": 1.12, "interface_energy_J_per_m2": 0.99, "interface_energy_with_no_reservoir_J_per_m2": 1.81, "values_are": "means over the cells", "cells_without_a_result": 0, "barrier_standard_error_eV": 0.1, "barrier_standard_error_is": "from the 0.14 eV by which such a contact's cells usually scatter", "chemical_potentials_against_the_elements_eV": {"Si": 0.0, "Sc": -1.61, "As": -1.61}, "cells": [{"contact_face": "(110)", "contact_strains_percent": [-0.6, -0.6], "area_angstrom2": 41.8, "formula": "As10Sc14Si50", "electron_barrier_eV": 0.49, "hole_barrier_eV": 0.63, "interface_energy_J_per_m2": 0.88, "k_mesh": [4, 4, 1], "largest_force_eV_per_angstrom": 0.068, "relaxation_settled": true, "thickest_mixed_layer_angstrom": 0.0, "contact_atoms": 24, "contact_atoms_over_3.6_angstrom_from_the_semiconductors": 14, "structure_from_the_learned_potential": {"lattice_angstrom": [[3.846, 5.44, 0.0], [-3.846, 5.44, 0.0], [-0.02, 5.424, 35.3]], "species": ["As", "Sc", "As", "Sc", "Sc", "Sc", "Si", "Si", "Si", "Si", "Si", "Si", "Si", "Si", "Si", "Si", "Si", "Si", "Si", "Si", "Si", "Si", "Si", "Si", "Si", "Si", "Si", "Si", "Si", "Si", "Si", "Si", "Si", "Si", "Si", "Si", "Si", "Si", "Si", "Si", "Si", "Si", "Si", "Si", "Si", "Si", "Si", "Si", "Si", "Si", "Si", "Si", "Si", "Si", "Si", "Si", "Sc", "Sc", "Sc", "As", "Sc", "As", "Sc", "Sc", "As", "As", "Sc", "Sc", "As", "As", "Sc", "Sc", "As", "As"], "cartesian_positions_angstrom": [[0.007, 5.311, -13.816], [0.006, 2.595, -13.786], [0.007, 10.771, -13.768], [0.007, 8.023, -13.718], [-1.856, 5.309, -11.926], [1.869, 5.307, -11.926], [-1.786, 2.607, -11.652], [1.796, 2.607, -11.652], [0.006, 8.857, -10.92], [0.012, 5.396, -9.75], [1.893, 6.869, -9.62], [-1.863, 6.872, -9.62], [-3.833, 5.421, -9.595], [0.006, 4.125, -7.759], [0.006, 9.506, -7.68], [1.906, 2.741, -7.677], [-1.896, 2.741, -7.677], [-1.925, 6.797, -5.769], [1.934, 6.797, -5.769], [-3.843, 5.435, -5.76], [0.004, 5.441, -5.787], [0.0, 9.519, -3.846], [0.0, 4.08, -3.846], [1.923, 2.72, -3.846], [-1.923, 2.72, -3.846], [-1.923, 6.8, -1.923], [1.923, 6.8, -1.923], [-3.846, 5.44, -1.923], [0.0, 5.44, -1.923], [0.0, 9.519, 0.0], [0.0, 4.08, 0.0], [-1.923, 8.159, 0.0], [-1.923, 2.72, 0.0], [-1.923, 6.8, 1.923], [1.923, 6.8, 1.923], [-3.846, 5.44, 1.923], [0.0, 5.44, 1.923], [0.0, 9.519, 3.846], [0.0, 4.08, 3.846], [-1.923, 8.159, 3.846], [-1.923, 2.72, 3.846], [-1.933, 6.792, 5.766], [1.926, 6.792, 5.766], [-3.851, 5.43, 5.76], [-0.004, 5.436, 5.788], [-1.909, 2.732, 7.674], [1.892, 2.73, 7.675], [-0.008, 9.494, 7.675], [-0.007, 4.116, 7.757], [-3.855, 5.407, 9.589], [-1.89, 6.852, 9.612], [1.873, 6.856, 9.613], [-0.008, 5.385, 9.748], [-0.011, 8.858, 10.936], [1.775, 2.6, 11.638], [-1.799, 2.599, 11.641], [-1.871, 5.301, 11.926], [1.85, 5.3, 11.924], [-0.011, 8.009, 13.711], [-0.012, 10.759, 13.765], [-0.01, 2.582, 13.779], [-0.011, 5.298, 13.813], [-1.949, 5.303, 15.716], [1.929, 5.303, 15.716], [-1.923, 8.024, 15.684], [1.901, 8.024, 15.684], [-0.01, 8.022, 17.651], [-0.01, 2.582, 17.641], [-0.011, 10.741, 17.654], [-0.012, 5.302, 17.642], [-1.918, 5.302, 19.578], [1.897, 5.302, 19.578], [-1.946, 8.024, 19.61], [1.922, 8.023, 19.611]]}, "structure_relaxed_in_r2scan": {"lattice_angstrom": [[3.846, 5.44, 0.0], [-3.846, 5.44, 0.0], [-0.018, 5.437, 35.242]], "species": ["As", "Sc", "As", "Sc", "Sc", "Sc", "Si", "Si", "Si", "Si", "Si", "Si", "Si", "Si", "Si", "Si", "Si", "Si", "Si", "Si", "Si", "Si", "Si", "Si", "Si", "Si", "Si", "Si", "Si", "Si", "Si", "Si", "Si", "Si", "Si", "Si", "Si", "Si", "Si", "Si", "Si", "Si", "Si", "Si", "Si", "Si", "Si", "Si", "Si", "Si", "Si", "Si", "Si", "Si", "Si", "Si", "Sc", "Sc", "Sc", "As", "Sc", "As", "Sc", "Sc", "As", "As", "Sc", "Sc", "As", "As", "Sc", "Sc", "As", "As"], "cartesian_positions_angstrom": [[0.008, 5.281, -13.775], [0.008, 2.583, -13.826], [0.007, 10.765, -13.734], [0.008, 8.01, -13.726], [-1.858, 5.307, -11.9], [1.872, 5.307, -11.9], [-1.771, 2.62, -11.62], [1.784, 2.62, -11.62], [0.006, 8.818, -10.855], [0.006, 5.418, -9.744], [1.882, 6.874, -9.605], [-1.868, 6.874, -9.605], [-3.84, 5.405, -9.603], [0.004, 4.143, -7.747], [0.004, 9.488, -7.688], [1.888, 2.742, -7.666], [-1.879, 2.742, -7.666], [-1.93, 6.799, -5.763], [1.936, 6.799, -5.763], [-3.844, 5.429, -5.762], [0.003, 5.447, -5.782], [0.0, 9.519, -3.846], [0.0, 4.08, -3.846], [1.923, 2.72, -3.846], [-1.923, 2.72, -3.846], [-1.923, 6.8, -1.923], [1.923, 6.8, -1.923], [-3.846, 5.44, -1.923], [0.0, 5.44, -1.923], [0.0, 9.519, 0.0], [0.0, 4.08, 0.0], [-1.923, 8.159, 0.0], [-1.923, 2.72, 0.0], [-1.923, 6.8, 1.923], [1.923, 6.8, 1.923], [-3.846, 5.44, 1.923], [0.0, 5.44, 1.923], [0.0, 9.519, 3.846], [0.0, 4.08, 3.846], [-1.923, 8.159, 3.846], [-1.923, 2.72, 3.846], [-1.936, 6.798, 5.765], [1.93, 6.798, 5.765], [-3.85, 5.427, 5.763], [-0.003, 5.446, 5.784], [-1.889, 2.739, 7.671], [1.877, 2.739, 7.67], [-0.005, 9.485, 7.689], [-0.006, 4.142, 7.75], [-3.853, 5.398, 9.607], [-1.882, 6.869, 9.609], [1.87, 6.867, 9.609], [-0.007, 5.413, 9.75], [-0.01, 8.816, 10.867], [1.768, 2.614, 11.627], [-1.788, 2.613, 11.626], [-1.875, 5.301, 11.907], [1.856, 5.301, 11.908], [-0.01, 8.006, 13.735], [-0.01, 10.76, 13.746], [-0.011, 2.577, 13.835], [-0.01, 5.276, 13.786], [-1.934, 5.297, 15.715], [1.913, 5.297, 15.715], [-1.915, 8.018, 15.679], [1.893, 8.018, 15.679], [-0.011, 8.018, 17.633], [-0.011, 2.578, 17.623], [-0.011, 10.736, 17.626], [-0.011, 5.296, 17.631], [-1.934, 5.298, 19.541], [1.912, 5.298, 19.541], [-1.954, 8.019, 19.577], [1.932, 8.019, 19.577]]}}, {"contact_face": "(110)", "contact_strains_percent": [-0.6, -0.6], "area_angstrom2": 62.8, "formula": "As19Sc21Si80", "electron_barrier_eV": 0.46, "hole_barrier_eV": 0.66, "interface_energy_J_per_m2": 1.1, "k_mesh": [4, 4, 1], "largest_force_eV_per_angstrom": 0.032, "relaxation_settled": true, "thickest_mixed_layer_angstrom": 0.0, "contact_atoms": 40, "contact_atoms_over_3.6_angstrom_from_the_semiconductors": 26, "structure_from_the_learned_potential": {"lattice_angstrom": [[3.846, 5.44, 0.0], [-7.693, 5.44, 0.0], [3.818, -0.028, 38.889]], "species": ["As", "As", "Sc", "Sc", "Sc", "As", "Sc", "Sc", "Sc", "Si", "As", "As", "Si", "Si", "Si", "Si", "Si", "Si", "Si", "Si", "Si", "Si", "Si", "Si", "Si", "Si", "Si", "Si", "Si", "Si", "Si", "Si", "Si", "Si", "Si", "Si", "Si", "Si", "Si", "Si", "Si", "Si", "Si", "Si", "Si", "Si", "Si", "Si", "Si", "Si", "Si", "Si", "Si", "Si", "Si", "Si", "Si", "Si", "Si", "Si", "Si", "Si", "Si", "Si", "Si", "Si", "Si", "Si", "Si", "Si", "Si", "Si", "Si", "Si", "Si", "Si", "Si", "Si", "Si", "Si", "Si", "Si", "Si", "Si", "Si", "Si", "Si", "Si", "Si", "Si", "As", "As", "Si", "Sc", "Sc", "Sc", "As", "Sc", "Sc", "Sc", "As", "As", "Sc", "Sc", "Sc", "As", "As", "As", "Sc", "Sc", "Sc", "As", "As", "As", "Sc", "Sc", "Sc", "As", "As", "As"], "cartesian_positions_angstrom": [[-4.159, 4.374, -15.597], [-5.42, 7.898, -15.593], [-2.867, 8.856, -15.56], [-0.304, 1.573, -15.532], [-1.582, 5.261, -15.535], [0.981, 6.134, -15.514], [-3.585, 2.609, -13.753], [1.691, 4.223, -13.746], [-4.79, 6.135, -13.646], [-0.945, 3.422, -13.567], [-2.228, 7.031, -13.536], [-7.355, 5.237, -13.533], [-5.665, 8.014, -11.595], [-3.926, 4.246, -11.595], [-1.99, 2.836, -11.505], [-1.917, 8.162, -11.489], [0.09, 3.975, -11.494], [-3.827, 9.54, -11.487], [1.931, 6.806, -9.665], [0.011, 5.449, -9.663], [-1.936, 6.754, -9.619], [0.032, 0.062, -9.617], [-5.728, 6.837, -9.577], [-3.869, 5.419, -9.575], [-1.912, 2.718, -7.717], [-1.925, 8.147, -7.705], [0.002, 4.098, -7.713], [-3.83, 9.548, -7.703], [1.934, 2.76, -7.674], [-3.843, 4.056, -7.672], [-1.926, 6.801, -5.772], [-5.762, 6.81, -5.77], [-1.916, 1.363, -5.782], [-3.846, 5.439, -5.766], [0.01, 0.009, -5.767], [0.0, 5.447, -5.776], [-3.846, 4.08, -3.846], [-3.846, 9.519, -3.846], [0.0, 4.08, -3.846], [-1.923, 8.159, -3.846], [1.923, 2.72, -3.846], [-1.923, 2.72, -3.846], [-1.923, 6.8, -1.923], [-5.77, 6.8, -1.923], [-1.923, 1.36, -1.923], [-3.846, 5.44, -1.923], [0.0, 0.0, -1.923], [0.0, 5.44, -1.923], [-3.846, 4.08, 0.0], [-3.846, 9.519, 0.0], [0.0, 4.08, 0.0], [-1.923, 8.159, 0.0], [1.923, 2.72, 0.0], [-1.923, 2.72, 0.0], [-1.923, 6.8, 1.923], [-5.77, 6.8, 1.923], [-1.923, 1.36, 1.923], [-3.846, 5.44, 1.923], [0.0, 0.0, 1.923], [0.0, 5.44, 1.923], [-3.846, 4.08, 3.846], [-3.846, 9.519, 3.846], [0.0, 4.08, 3.846], [-1.923, 8.159, 3.846], [1.923, 2.72, 3.846], [-1.923, 2.72, 3.846], [-1.923, 6.804, 5.768], [-5.77, 6.797, 5.78], [-1.933, 1.355, 5.77], [-3.844, 5.442, 5.77], [-0.007, 0.001, 5.78], [-0.007, 5.432, 5.769], [-0.011, 4.043, 7.672], [-1.927, 8.187, 7.674], [-3.845, 4.096, 7.703], [-3.858, 9.524, 7.714], [-1.94, 2.694, 7.706], [-5.772, 8.145, 7.718], [-0.044, 5.402, 9.576], [-1.901, 6.819, 9.575], [-3.835, 5.485, 9.618], [1.889, 6.737, 9.618], [-7.702, 5.433, 9.665], [-5.782, 6.79, 9.664], [-3.851, 4.08, 11.486], [-3.782, 9.394, 11.497], [-1.944, 2.698, 11.49], [1.832, 2.823, 11.499], [-1.841, 7.995, 11.59], [-0.106, 4.222, 11.593], [-3.537, 5.213, 13.532], [1.589, 7.004, 13.534], [-4.819, 8.826, 13.567], [-0.972, 6.107, 13.643], [-2.181, 9.634, 13.746], [0.235, 2.583, 13.749], [-6.743, 6.108, 15.509], [-4.181, 6.984, 15.531], [2.234, 5.234, 15.529], [-2.897, 3.39, 15.556], [-1.605, 7.87, 15.591], [-0.343, 4.346, 15.594], [-2.265, 9.74, 17.498], [0.321, 2.477, 17.498], [-0.972, 6.108, 17.541], [-4.818, 8.827, 17.466], [1.602, 7.012, 17.49], [-3.546, 5.202, 17.491], [2.238, 5.192, 19.442], [-2.894, 3.388, 19.442], [-4.181, 7.024, 19.442], [-0.323, 4.276, 19.443], [-1.621, 7.938, 19.443], [-6.742, 6.107, 19.443], [-0.972, 6.109, 21.344], [-2.264, 9.739, 21.384], [0.322, 2.477, 21.384], [-3.546, 5.202, 21.397], [-4.818, 8.827, 21.422], [1.602, 7.012, 21.396]]}, "structure_relaxed_in_r2scan": {"lattice_angstrom": [[3.846, 5.44, 0.0], [-7.693, 5.44, 0.0], [3.821, -0.021, 38.862]], "species": ["As", "As", "Sc", "Sc", "Sc", "As", "Sc", "Sc", "Sc", "Si", "As", "As", "Si", "Si", "Si", "Si", "Si", "Si", "Si", "Si", "Si", "Si", "Si", "Si", "Si", "Si", "Si", "Si", "Si", "Si", "Si", "Si", "Si", "Si", "Si", "Si", "Si", "Si", "Si", "Si", "Si", "Si", "Si", "Si", "Si", "Si", "Si", "Si", "Si", "Si", "Si", "Si", "Si", "Si", "Si", "Si", "Si", "Si", "Si", "Si", "Si", "Si", "Si", "Si", "Si", "Si", "Si", "Si", "Si", "Si", "Si", "Si", "Si", "Si", "Si", "Si", "Si", "Si", "Si", "Si", "Si", "Si", "Si", "Si", "Si", "Si", "Si", "Si", "Si", "Si", "As", "As", "Si", "Sc", "Sc", "Sc", "As", "Sc", "Sc", "Sc", "As", "As", "Sc", "Sc", "Sc", "As", "As", "As", "Sc", "Sc", "Sc", "As", "As", "As", "Sc", "Sc", "Sc", "As", "As", "As"], "cartesian_positions_angstrom": [[-4.156, 4.364, -15.588], [-5.432, 7.896, -15.587], [-2.871, 8.85, -15.574], [-0.308, 1.568, -15.564], [-1.587, 5.253, -15.565], [0.976, 6.13, -15.487], [-3.615, 2.611, -13.759], [1.717, 4.208, -13.757], [-4.795, 6.129, -13.662], [-0.95, 3.409, -13.539], [-2.234, 7.034, -13.535], [-7.356, 5.224, -13.533], [-5.643, 8.007, -11.593], [-3.951, 4.247, -11.593], [-2.003, 2.84, -11.49], [-1.929, 8.153, -11.477], [0.103, 3.974, -11.489], [-3.819, 9.542, -11.477], [1.927, 6.805, -9.65], [0.012, 5.447, -9.649], [-1.936, 6.75, -9.613], [0.03, 0.064, -9.613], [-5.729, 6.84, -9.568], [-3.87, 5.413, -9.568], [-1.916, 2.718, -7.712], [-1.93, 8.141, -7.699], [0.005, 4.091, -7.714], [-3.827, 9.548, -7.7], [1.939, 2.758, -7.67], [-3.849, 4.051, -7.671], [-1.927, 6.798, -5.768], [-5.761, 6.809, -5.767], [-1.916, 1.362, -5.779], [-3.848, 5.434, -5.766], [0.011, 0.005, -5.767], [-0.0, 5.441, -5.779], [-3.846, 4.08, -3.846], [-3.846, 9.519, -3.846], [0.0, 4.08, -3.846], [-1.923, 8.159, -3.846], [1.923, 2.72, -3.846], [-1.923, 2.72, -3.846], [-1.923, 6.8, -1.923], [-5.77, 6.8, -1.923], [-1.923, 1.36, -1.923], [-3.846, 5.44, -1.923], [0.0, 0.0, -1.923], [0.0, 5.44, -1.923], [-3.846, 4.08, 0.0], [-3.846, 9.519, 0.0], [0.0, 4.08, 0.0], [-1.923, 8.159, 0.0], [1.923, 2.72, 0.0], [-1.923, 2.72, 0.0], [-1.923, 6.8, 1.923], [-5.77, 6.8, 1.923], [-1.923, 1.36, 1.923], [-3.846, 5.44, 1.923], [0.0, 0.0, 1.923], [0.0, 5.44, 1.923], [-3.846, 4.08, 3.846], [-3.846, 9.519, 3.846], [0.0, 4.08, 3.846], [-1.923, 8.159, 3.846], [1.923, 2.72, 3.846], [-1.923, 2.72, 3.846], [-1.922, 6.807, 5.768], [-5.769, 6.8, 5.78], [-1.933, 1.357, 5.769], [-3.842, 5.442, 5.768], [-0.006, -0.001, 5.779], [-0.008, 5.432, 5.766], [-0.014, 4.046, 7.671], [-1.92, 8.192, 7.672], [-3.839, 4.102, 7.7], [-3.853, 9.526, 7.715], [-1.941, 2.696, 7.702], [-5.773, 8.152, 7.715], [-0.04, 5.402, 9.572], [-1.899, 6.83, 9.57], [-3.832, 5.492, 9.616], [1.894, 6.738, 9.614], [-7.696, 5.436, 9.654], [-5.782, 6.795, 9.651], [-3.838, 4.088, 11.48], [-3.764, 9.401, 11.493], [-1.95, 2.698, 11.481], [1.823, 2.827, 11.492], [-1.816, 7.993, 11.597], [-0.125, 4.234, 11.596], [-3.532, 5.206, 13.54], [1.59, 7.016, 13.538], [-4.817, 8.829, 13.543], [-0.972, 6.111, 13.667], [-2.152, 9.629, 13.763], [0.209, 2.592, 13.762], [-6.741, 6.11, 15.492], [-4.179, 6.987, 15.57], [2.236, 5.233, 15.569], [-2.895, 3.39, 15.58], [-1.61, 7.876, 15.593], [-0.333, 4.344, 15.592], [-2.26, 9.736, 17.518], [0.316, 2.484, 17.518], [-0.972, 6.109, 17.537], [-4.819, 8.83, 17.462], [1.597, 7.017, 17.487], [-3.541, 5.202, 17.487], [2.238, 5.197, 19.434], [-2.895, 3.389, 19.435], [-4.182, 7.022, 19.435], [-0.323, 4.282, 19.435], [-1.621, 7.937, 19.435], [-6.742, 6.109, 19.435], [-0.972, 6.109, 21.332], [-2.26, 9.735, 21.352], [0.316, 2.482, 21.352], [-3.541, 5.202, 21.382], [-4.819, 8.829, 21.407], [1.597, 7.017, 21.382]]}}], "notes_on_the_results": {"notes": ["the search could add or remove atoms at the chemical potentials given, as if from a reservoir, and the interface energy includes what that gained; had the two crystals been their only source, with pure elements left over, the same cells would give 1.81 J/m², or less if those elements reacted in turn"]}, "run_times": ["structure search with the learned potential PET-MAD, 4 runs (74 to 168 atoms): 353 to 744 s each on 16 vCPUs (AMD EPYC).", "r²SCAN relaxation in our DFT code, 2 runs (74 to 120 atoms): 30 to 67 s each on 16 vCPUs (AMD EPYC).", "r²SCAN single point in our DFT code (74 atoms): 94 s on 16 vCPUs (AMD EPYC).", "r²SCAN single point in our DFT code (120 atoms): 118 s on 16 vCPUs (Intel Xeon)."]}